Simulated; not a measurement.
{"formula": "Fe3Sn2Ge", "space_group": "P6/mmm", "property": "Bader charges", "method": {"name": "r²SCAN, with Bader's analysis of the density", "program": "our DFT code", "known_error": "In our tests on over 100 crystals, our DFT code's and VASP's mean charges of an element differed by 0.01 e in the median, and by about 0.3 e at most, in perchlorates, where our DFT code's match a calculation with all the electrons."}, "notes": ["A Bader charge is not an oxidation state: in a salt it's usually smaller, and in an alloy it also counts how the atoms share the space.", "Our own script averages the atoms' charges, and gives any maximum of the density on a bond between two like atoms of a non-metal or metalloid to those atoms.", "Electrons between the atoms, as in an electride, count as an atom's unless the density has a maximum there.", "The values leave out spin–orbit coupling.", "The remaining notes are on the crystal's structure and ground state.", "r²SCAN puts the magnetic metals Cr, Fe and Co too low in energy beside many of their compounds, so one that has been made can seem unstable, most of all where that element is among its competing phases. r²SCAN puts grey tin, the reference for Sn, about 0.1 eV per atom too far below white tin, the metal (against the real difference in Mehl et al., arXiv:2010.07168). So a metal's formation energy can be about 0.1 eV too high for each Sn atom, as our fit to measured intermetallics also finds, with a wide scatter. That changes its energy above the hull only where elemental Sn is a competing phase.", "r²SCAN can give a metal moments that are too large, or that the real one lacks, and can choose the wrong order."], "structure": {"cell": {"a": 5.122, "c": 4.573}, "sites": [["Fe", "3f", 0.5, 0, 0], ["Sn", "2d", "1/3", "2/3", 0.5], ["Ge", "1a", 0, 0, 0]], "relaxed_in": "r²SCAN", "starting_structure": "a calculated one from the Open Quantum Materials Database"}, "values": {"mean_charges_e": {"Fe": 0.08, "Sn": 0.02, "Ge": -0.3}, "mean_basin_volumes_Å3": {"Fe": 12.6, "Sn": 22.2, "Ge": 21.7}}, "ground_state": {"method": "r²SCAN", "program": "our DFT code", "energy_above_hull_meV_per_atom": 117, "magnetic_order": "ferromagnetic"}, "run_times": {"this_property": ["Our DFT code, r²SCAN single point with Bader charges (6 atoms, 1,200 k-points, spin-polarised): 62 s on 4 vCPUs (AMD EPYC)."]}}